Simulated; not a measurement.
{"formula": "CaIn", "space_group": "I4/mmm", "property": "electric field gradients and quadrupole couplings", "method": {"name": "r²SCAN", "program": "dft", "known_error": "In our tests on 74 crystals, 83 quadrupole couplings of various elements lay typically 10% from the measured ones, and within 25% four times in five, though small ones can be far off."}, "notes": ["The gradients are for atoms at rest. Vzz is the tensor's principal value of largest size. A coupling is the size of eQVzz/h, for the isotope's tabulated quadrupole moment Q (Stone, IAEA, INDC(NDS)-0833, 2021). A site's number counts its element's sites in the structure's order.", "Spin–orbit coupling is left out, which can move the gradients at and beside In. In our tests it moved some heavy elements' by next to nothing, and Bi's in Bi₂Se₃ by over half."], "caution": "Some of these results are doubtful; see the notes after them.", "values": {"sites": {"Ca1": {"Vzz_1e21_V_per_m2": 0.29, "asymmetry": 0.0, "isotope": "43Ca", "quadrupole_coupling_size_MHz": 0.285, "highest_NQR_line_MHz": 0.061}, "Ca2": {"Vzz_1e21_V_per_m2": 0.42, "asymmetry": 0.0, "isotope": "43Ca", "quadrupole_coupling_size_MHz": 0.413, "highest_NQR_line_MHz": 0.089}, "In": {"Vzz_1e21_V_per_m2": -1.26, "asymmetry": 0.56, "Vzz_axis": "along c", "isotope": "115In", "quadrupole_coupling_size_MHz": 23.6, "highest_NQR_line_MHz": 3.83}}}, "structure": {"cell": {"a": 7.36, "c": 8.34}, "sites": [["Ca", "4d", 0, 0.5, 0.25], ["Ca", "4e", 0, 0, 0.2077], ["In", "8h", 0.2822, 0.2822, 0]], "relaxed_in": "r²SCAN", "starting_structure": "a calculated one from the Materials Project"}, "ground_state": {"method": "r²SCAN", "program": "dft", "energy_above_hull_meV_per_atom": 0, "magnetic_order": "none"}, "notes_on_the_results": {"notes": ["By Löwdin's projections, In's p orbital along the axis of Vzz holds 0.86 electrons, and the two across it 0.78 each on average. These counts move charge from anions to cations, so they compare only between sites with like neighbours, and to about 0.03 electron. So small an imbalance says little about the gradient.", "At Ca1 and Ca2, a coarser mesh of k-points may change the gradient by up to a quarter, or by 0.04 × 10²¹ V/m² where it is small."]}, "run_times": {"this_property": ["r²SCAN single point with electric field gradients (8 atoms, 12×12×12 k-mesh): 6 s on 16 vCPUs (AMD EPYC).", "r²SCAN single point with electric field gradients (8 atoms, 864 k-points): 25 s on 4 vCPUs (AMD EPYC).", "r²SCAN single point (8 atoms, 384 k-points): 17 s on 4 vCPUs (Intel Xeon).", "Together these used 4.4 vCPU-minutes."]}}